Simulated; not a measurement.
{"formula": "Cu2HgSiTe3S", "space_group": "Cm", "property": "point defect", "of": {"defect": "N on S's site"}, "method": {"name": "DD-RSH-CAM supercell at one k-point, with the atoms held where r²SCAN+rVV10 left them after a search in PBEsol, and corrected for its size", "program": "VASP 6.6.1, with our DFT code for the band gap and the permittivities, our DFT code for the step to the valence-band top, and pydefect 0.10.1 for the correction", "known_error": "Four deep acceptors' levels were 0.4 to 1.2 eV deeper than measured. Any check of this hybrid's levels against measurement, here or in the notes, used r²SCAN's step from the supercell's highest filled level to the valence-band top. None was repeated with the hybrid's own step, which is used here. That step is calculated in our DFT code, and is taken to be the same in VASP."}, "notes": ["Those differ slightly, which adds to the error of any difference between the runs, and can by itself fail a check.", "Charges from +1 to −1 were calculated, in a supercell of 48 atoms whose images lie 11.0 Å apart. There, at one mean-value k-point, away from Γ, VASP relaxed nine defect structures with PBEsol, and then, with r²SCAN+rVV10, the best at each charge that the defect held. A relaxation stops, often at its first step in the second functional, once it is predicted to gain under 4 meV more in the first or 8 meV in the second, and that gain is counted. One that runs out of steps may have up to 50 meV left. The size correction (after Kumagai and Oba) uses a static permittivity of 12.1 to 16.6 by axis, from our DFT code's perturbation theory with r²SCAN. That functional gives this crystal a direct gap of only 0.38 eV, so the permittivity is a rough one, from a coarse k-mesh that avoids the points of high symmetry.", "Only the nearest neighbours are listed, so longer bonds may be left out.", "The remaining notes are on the crystal's structure and ground state.", "r²SCAN+rVV10 puts Cu's and Ag's filled d levels too high, so such a compound's gap is typically 0.6 to 1.1 eV too narrow, and can close."], "caution": "Some of these results are doubtful; see the notes after them.", "values": {"host_band_gap_eV": 0.97, "stable_charges": [0, -1], "transition_levels": [{"charges": "0/-1", "above_valence_band_eV": 0.2, "below_conduction_band_eV": 0.77}]}, "structure": {"cell": {"a": 8.411, "b": 8.466, "c": 7.002, "beta": 125.91}, "sites": [["Cu", "4b", 0, 0.2233, 0], ["Hg", "2a", 0.5018, 0, 0.4775], ["Si", "2a", 0.0093, 0, 0.455], ["Te", "2a", 0.6353, 0, 0.1895], ["Te", "4b", 0.1296, 0.2261, 0.7465], ["S", "2a", 0.0992, 0, 0.2227]], "relaxed_in": "r²SCAN+rVV10", "starting_structure": "a calculated one from the Open Quantum Materials Database"}, "ground_state": {"method": "r²SCAN+rVV10", "program": "our DFT code", "energy_above_hull_meV_per_atom": 45, "magnetic_order": "none"}, "notes_on_the_results": {"notes": ["VASP then ran DD-RSH-CAM on two of the defect's structures and on the perfect cell, with the atoms held. Those are the states that were stable in r²SCAN or might become so, and the hybrid hasn't tested any other charge. The valence-band top is the perfect cell's highest level, moved by DD-RSH-CAM's own step from its k-point to the true top, and the gap of 1.0 eV is DD-RSH-CAM's by our DFT code. These values leave out spin–orbit coupling, which narrows the ground state's gap by 0.06 eV. The step from the perfect cell's highest filled level to the valence-band top is 0.42 eV, by two DD-RSH-CAM runs in our DFT code on r²SCAN+rVV10's structures: the perfect supercell at its one k-point, and the crystal's own cell on a k-mesh. Having only one k-point shifts that level, usually downwards through the exact exchange, and counting the step from it cancels that error. DD-RSH-CAM's share of exact exchange falls from 100% at short range to 8% at long range, which is the inverse of the crystal's electronic permittivity, and is half way between at 0.4 Å. In our tests DD-RSH-CAM gives Cu₂O its measured gap, but makes those of CuCl, CuBr and CuI 0.5 to 0.8 eV too wide.", "As the Fermi level rises through the gap, the defect's charge goes from 0 to −1. (0/−1) lies 0.20 eV above the valence-band top and 0.77 eV below the conduction-band bottom. No positive state was found to be stable in the gap.", "Counting from the valence-band top, the study from r²SCAN+rVV10's energies, in HSE06's gap of 0.8 eV, has (0/−1) shallow, about 0.021 eV from the valence-band top by a hydrogen-like model.", "At a charge of −1, it has 1 Si at 1.69 Å, 2 Cu at 1.96 Å and 1 Hg at 2.30 Å, where S had 1 Si at 2.16 Å, 2 Cu at 2.27 Å and 1 Hg at 2.75 Å. At a charge of 0, with one unpaired electron and 80% of the atoms' spin on one Cu, it has 1 Si at 1.70 Å, 2 Cu at 1.95 Å and 1 Hg at 2.31 Å, where S had 1 Si at 2.16 Å, 2 Cu at 2.27 Å and 1 Hg at 2.75 Å, and lies 0.3 Å off the site.", "At a charge of 0, DD-RSH-CAM leaves a force of 1.0 eV/Å, net of any in the perfect cell, on an atom, so that state might gain up to some tenths of an eV by relaxing.", "At a charge of +1 at least one starting structure didn't settle, or rearranged the whole cell, and is left out."]}, "run_times": {"this_property": ["Our DFT code, r²SCAN DFPT permittivity and Born charges with their ground state (8 atoms, 200 k-points, further k-points of its own for the field's response): 2.5 min on 16 vCPUs (AMD EPYC).", "Our DFT code, RPA@r²SCAN dielectric matrix at one q-point with its ground state (8 atoms, 4 k-points, 842 empty bands, 150 eV screening cutoff): 43 s on 16 vCPUs (AMD EPYC).", "Our DFT code, DD-RSH-CAM single point, 2 runs (8 atoms, 75 k-points): 56 s to 1.8 min each on 16 vCPUs.", "Our DFT code, DD-RSH-CAM's screened stand-in single point with band energies (8 atoms, 75 k-points, bands at 2 k-points): 84 s on 16 vCPUs (AMD EPYC).", "Our DFT code, r²SCAN single point, 2 runs (8 atoms): 10 s (48 k-points) and 29 s (200 k-points) on 4 vCPUs (AMD EPYC).", "Our DFT code, r²SCAN single point with band energies (8 atoms, 120 k-points, bands at 172 k-points): 16 s on 16 vCPUs (AMD EPYC).", "Our DFT code, r²SCAN single point with band energies (8 atoms, 120 k-points, bands at 10 k-points): 18 s on 4 vCPUs (AMD EPYC).", "Our DFT code, HSE06 single point with band energies, 2 runs (8 atoms, 75 k-points): 2.0 min (bands at 2 k-points) and 2.6 min (bands at 5 k-points) on 16 vCPUs (AMD EPYC).", "Our DFT code, HSE06 single point (8 atoms, 75 k-points): 38 s on 16 vCPUs (AMD EPYC).", "Our DFT code, r²SCAN single point with band energies (8 atoms, 100 k-points, bands at 4 k-points): 21 s on 4 vCPUs (Intel Xeon Platinum 8488C).", "Our DFT code, r²SCAN DFPT permittivity and Born charges with their ground state (8 atoms, 45 k-points): 9.5 min on 4 vCPUs (Intel Xeon 6975P-C).", "Our DFT code, r²SCAN DFPT Γ-point phonons with their ground state (8 atoms, 45 k-points): 36 min on 4 vCPUs (AMD EPYC 9R45).", "pydefect, finite-size charge corrections, 9 runs: 1 to 3 s each on 4 vCPUs, summing to 23 s.", "Our DFT code, DD-RSH-CAM single point of the perfect supercell for the step to the valence-band top (48 atoms, 1 k-point): 23 s on 16 vCPUs (Intel Xeon).", "Our DFT code, DD-RSH-CAM single point with band edges for the step to the valence-band top (8 atoms, 125 k-points): 44 s on 16 vCPUs (Intel Xeon).", "Its runs, timed or not, include those on the perfect crystal, and the semilocal search for the defect's structures."]}}